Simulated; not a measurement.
{"formula": "Tl3CeBr7", "space_group": "Cm", "property": "Bader charges", "method": {"name": "r²SCAN+rVV10, with Bader's analysis of the density", "program": "our DFT code", "known_error": "In our tests on over 100 crystals, our DFT code's and VASP's mean charges of an element differed by 0.01 e in the median, and by about 0.3 e at most, in perchlorates, where our DFT code's match a calculation with all the electrons."}, "notes": ["A Bader charge is not an oxidation state: in a salt it's usually smaller, and in an alloy it also counts how the atoms share the space.", "Our own script averages the atoms' charges, and gives any maximum of the density on a bond between two like atoms of a non-metal or metalloid to those atoms.", "The values leave out spin–orbit coupling.", "The remaining notes are on the crystal's structure and ground state.", "r²SCAN leaves the 4f electron of trivalent Ce at the Fermi level, which can make an insulator a metal. A partly filled 4f shell has several states in r²SCAN, and a calculation can end in one that is up to 0.1 eV per atom above the lowest.", "Without spin–orbit coupling, the gap in r²SCAN+rVV10 of a halide of Tl or Pb is typically about 10% too narrow.", "With spin–orbit coupling a gap in r²SCAN+rVV10 is usually too narrow, so it needn't be nearer the real one than the gap without."], "caution": "The crystal's structure or ground state is in some doubt; see the notes after the results.", "values": {"mean_charges_e": {"Tl": 0.71, "Ce": 2.05, "Br": -0.6}, "mean_basin_volumes_Å3": {"Tl": 32.2, "Ce": 19.0, "Br": 37.3}}, "structure": {"cell": {"a": 11.193, "b": 9.62, "c": 8.896, "beta": 127.16}, "sites": [["Tl", "2a", 0, 0, 0], ["Tl", "4b", 0.0121, 0.2976, 0.6142], ["Ce", "2a", 0.571, 0, 0.1714], ["Br", "2a", 0.3546, 0, 0.2357], ["Br", "2a", 0.731, 0, 1.0241], ["Br", "2a", 0.8886, 0, 0.5339], ["Br", "4b", 0.1278, 0.229, 0.3411], ["Br", "4b", 0.3737, 0.1825, 0.8565]], "relaxed_in": "r²SCAN+rVV10", "starting_structure": "a calculated one from the Alexandria database"}, "ground_state": {"method": "r²SCAN+rVV10", "program": "our DFT code", "energy_above_hull_meV_per_atom": 62, "magnetic_order": "none"}, "notes_on_the_results": {"notes": ["The remaining notes are on the crystal's structure and ground state.", "The crystal's relaxation moved far from the starting structure.", "Its Ce comes out tetravalent, with no moment, which is doubtful in a compound without N, O, F or Cl: in our tests Ce was trivalent in all 30 such compounds that had a gap and a measured structure, though most of their formulas ask for that. So the real crystal, if it exists, may have moments on Ce, and then a narrower gap or none, whatever the method's usual error."]}, "run_times": {"this_property": ["Our DFT code, r²SCAN+rVV10 single point with Bader charges (11 atoms, 100 k-points): 51 s on 16 vCPUs (Intel Xeon)."]}}